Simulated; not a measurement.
{"formula": "EuAlF6", "space_group": "Fm-3m", "property": "effective masses", "method": {"name": "r²SCAN without spin–orbit coupling or phonons, as the bare bands' conductivity masses, averaged over each edge's carriers at 300 K", "program": "The DFT code and BoltzTraP2 26.3.1"}, "notes": ["The distance to the next band is the least at one k-point, among the states within 0.1 eV of the edge.", "The masses are averaged over magnetic domains.", "A density-of-states mass is that of one band with both spins which would hold as many carriers.", "Spin–orbit coupling on its heavy atoms can change the masses markedly.", "The moments are held in their order, which a real crystal may have lost at 300 K. Another order, even of nearly the same energy, can halve or double a heavy mass.", "The remaining notes are on the crystal's structure and ground state.", "r²SCAN puts Eu's filled 4f levels too high, which narrows the gap of a compound of divalent Eu or closes it, and its volume can be 5% too small. It also binds trivalent Eu too weakly, by about 0.6 eV for each Eu atom beyond its usual error, in our test against measurement.", "Beside the open 4f shell of trivalent Ce, Eu or Yb, the gap in r²SCAN usually opens at the 4f levels, and was 4 to 8 times too narrow in our tests on five oxides.", "r²SCAN can choose the wrong magnetic order, or give one to a crystal that really has none."], "caution": "Some of these results are doubtful; see the notes after them.", "structure": {"cell": {"a": 8.069}, "sites": [["Eu", "4a", 0, 0, 0], ["Al", "4b", 0.5, 0.5, 0.5], ["F", "24e", 0.2762, 0, 0]], "relaxed_in": "r²SCAN", "starting_structure": "a guess, made by putting other elements into a known structure and scaling its cell"}, "values": {"electron_mass_mₑ": 24, "electron_density_of_states_mass_mₑ": 9.2, "effective_density_of_conduction_states_at_300_K_per_cm3": 7e+20, "conduction_bottom_at": "L", "distance_to_the_next_conduction_band_of_its_spin_eV": "over 5", "distance_to_the_conduction_bottom_of_the_other_spin_eV": 3.76, "hole_mass_mₑ": 39, "hole_density_of_states_mass_mₑ": 23, "effective_density_of_valence_states_at_300_K_per_cm3": 2.7e+21, "valence_top_at": "L", "distance_to_the_next_valence_band_of_its_spin_eV": 0.0, "distance_to_the_valence_top_of_the_other_spin_eV": 1.24}, "ground_state": {"method": "r²SCAN", "program": "dft", "energy_above_hull_meV_per_atom": 62, "magnetic_order": "ferromagnetic", "kind_of_order_is_decided_in_this_method": false}, "notes_on_the_results": {"notes": ["Electrons, whose edge lies at L: 23.7 mₑ in all directions. Their density-of-states mass, that of one band with both spins which would hold as many carriers as all their valleys do, is 9.17 mₑ. At the edge's own wavevector, the next band of its spin lies 6.73 eV higher. Among the states within 0.1 eV of the edge, that vertical distance falls to about 5.99 eV. The other spin's edge lies about 3.76 eV higher.", "The gap of these bands, 0.89 eV, is well under HSE06's, 5.19, so their edges may be other states than the real ones, or have other shapes.", "The remaining notes are on the crystal's structure and ground state.", "Its Eu has a moment of about 6 μB, which marks it as trivalent, or nearly so. The real trivalent ion has no moment in its ground state, since its orbital moment, which is left out here, cancels its spin. r²SCAN also puts its one empty majority-spin 4f level at or just above the Fermi level, which closes any real gap or makes it far too narrow.", "The magnetic order is undecided, since the lowest states are too close to rank with confidence.", "A distortion to a lower symmetry strains the crystal by up to 1.3% and shifts atoms by up to 0.01 Å, which is averaged out in the structure that is given."], "on_the_method": {"known_error": "We have no test on magnets or on bands as narrow as its electrons' and holes', whose masses depend strongly on the functional, and whose real carriers often hop as small polarons."}}, "run_times": {"this_property": ["r²SCAN single point with band energies (8 atoms, 7×7×7 k-mesh, bands at 49 k-points, spin-polarised): 29 s on 4 vCPUs (Intel Xeon).", "r²SCAN single point with band energies, 3 runs (8 atoms, 7×7×7 k-mesh, spin-polarised): from 11 s to 17 s (both of those: bands at 320 k-points) on 16 vCPUs (Intel Xeon), summing to 43 s.", "BoltzTraP2, band interpolation and Boltzmann transport (8 atoms, 4 bands, 74 irreducible k-points): 8 s on 4 vCPUs (AMD EPYC).", "Together these used 14 vCPU-minutes."]}}